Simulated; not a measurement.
{"formula": "WRh2Cu", "space_group": "I4/mmm", "property": "relaxed structure and formation energy", "method": {"name": "r²SCAN", "program": "dft", "known_error": "On alloys and other crystals with few anions or none in our tests, it missed measured formation enthalpies by 0.05 eV per atom and volumes by 1.5% on average. Its competing phases and elements may have used any of our builds. Put on one zero, their energies agreed within 0.13 meV per atom in nine of ten, but about one magnetic run in fifty ended in another state."}, "notes": ["A learned potential took the relaxation's first steps, and DFT finished it. No distortion of lower symmetry was looked for, except any that an order of spins or orbitals brings, so the crystal may be unstable against one.", "The values with spin–orbit coupling rest on a further run, with no atom moved. All the others leave it out.", "The hull is built from a list of measured and predicted phases of these elements, in the same method. Most of those were relaxed by a learned potential and then loosely by DFT, which in a few left the potential's cell as it was.", "In our tests the cohesive energies of 22 transition metals missed by 0.4 eV per atom on average, and a compound carries its elements' errors in proportion.", "The states at the Fermi level are averaged over about 0.1 eV.", "The formation energy is relative to bcc W, fcc Rh and fcc Cu.", "Our list of phases has no other structure of this formula, so none was compared."], "structure": {"cell": {"a": 3.886, "c": 7.225}, "sites": [["W", "2a", 0, 0, 0], ["Rh", "4d", 0, 0.5, 0.25], ["Cu", "2b", 0, 0, 0.5]], "relaxed_in": "r²SCAN", "before_relaxation": {"source": "a calculated one from the Alexandria database", "space_group": "I4/mmm", "cell": {"a": 3.918, "c": 7.332}, "sites": [["W", "2a", 0, 0, 0], ["Rh", "4d", 0, 0.5, 0.25], ["Cu", "2b", 0, 0, 0.5]]}}, "values": {"formation_energy_eV_per_atom": -0.162, "energy_above_hull_meV_per_atom": 36, "cohesive_energy_eV_per_atom": 5.85, "band_gap_eV": 0.0, "states_at_fermi_level_per_eV_per_atom": 0.41, "unenhanced_sommerfeld_coefficient_mJ_per_K2_per_mol_of_atoms": 0.97, "density_g_per_cm3": 13.8, "volume_Å3_per_atom": 13.64, "magnetic_order": "none", "formation_energy_with_spin_orbit_eV_per_atom": -0.157, "band_gap_with_spin_orbit_eV": 0.0, "states_at_fermi_level_with_spin_orbit_per_eV_per_atom": 0.42, "dimensions_of_bonding": 3, "is_polar": false, "nearest_neighbours_Å": {"Rh–Cu": 2.65, "W–Rh": 2.65}, "neighbours": {"W": "8 Rh at 2.65 Å and 4 Cu at 2.75 Å [cuboctahedron]", "Rh": "4 W at 2.65 Å, 4 Cu at 2.65 Å and 4 Rh at 2.75 Å [cuboctahedron]", "Cu": "8 Rh at 2.65 Å and 4 W at 2.75 Å [cuboctahedron]"}, "shortest_distances_of_other_pairs_Å": {"W–W": 3.89, "Cu–Cu": 3.89}, "lowest_mixture_of_other_formulas": [{"formula": "WRh2", "space_group": "Pnma", "share_of_atoms": 0.75, "formation_energy_eV_per_atom": -0.264, "structure_is_from": "Alexandria"}, {"formula": "Cu", "share_of_atoms": 0.25}], "energy_above_that_mixture_meV_per_atom": 36}, "notes_on_the_results": {"notes": ["No lower state came from starting with parallel or opposed spins."]}, "run_times": {"relaxation_and_ground_state": ["The learned potential PET-MAD, first guess at the structure, which DFT may not use (4 atoms): 12 s on 4 vCPUs (AMD EPYC).", "r²SCAN single point, 8 runs: from 5 s (4 atoms, 600 k-points, light settings) to 25 s (8 atoms, 300 k-points, spin-polarised, light settings) on 4 vCPUs (Intel Xeon), summing to 97 s.", "r²SCAN relaxation (4 atoms, 800 k-points, 5 steps): 14 s on 4 vCPUs (Intel Xeon).", "r²SCAN relaxation (4 atoms, 3,888 k-points, 5 steps): 14 s on 16 vCPUs (Intel Xeon).", "r²SCAN single point with band energies (4 atoms, 800 k-points, bands at 336 k-points): 11 s on 4 vCPUs (Intel Xeon).", "r²SCAN single point with density of states (4 atoms, 15×15×15 k-mesh): 21 s on 4 vCPUs (Intel Xeon).", "r²SCAN+SOC single point with density of states (4 atoms, 15×15×15 k-mesh): 20 s on 16 vCPUs (Intel Xeon).", "Together these used 19 vCPU-minutes."]}}